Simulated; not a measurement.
{"formula": "BaSrCuAl", "space_group": "R3m", "property": "Bader charges", "method": {"name": "r²SCAN+rVV10, with Bader's analysis of the density", "program": "our DFT code", "known_error": "In our tests on over 100 crystals, our DFT code's and VASP's mean charges of an element differed by 0.01 e in the median, and by about 0.3 e at most, in perchlorates, where our DFT code's match a calculation with all the electrons."}, "notes": ["A Bader charge is not an oxidation state: in a salt it's usually smaller, and in an alloy it also counts how the atoms share the space.", "Our own script averages the atoms' charges, and gives any maximum of the density on a bond between two like atoms of a non-metal or metalloid to those atoms.", "Electrons between the atoms, as in an electride, count as an atom's unless the density has a maximum there."], "caution": "The crystal's structure or ground state is in some doubt; see the notes after the results.", "structure": {"cell": {"a": 4.415, "c": 25.3}, "sites": [["Ba", "3a", 0, 0, 0], ["Sr", "3a", 0, 0, 0.1746], ["Cu", "3a", 0, 0, 0.4252], ["Al", "3a", 0, 0, 0.7578]], "relaxed_in": "r²SCAN+rVV10", "starting_structure": "a calculated one from the Alexandria database"}, "values": {"mean_charges_e": {"Ba": 0.79, "Sr": 0.93, "Cu": -1.5, "Al": -0.22}, "mean_basin_volumes_Å3": {"Ba": 44.9, "Sr": 37.7, "Cu": 30.2, "Al": 29.6}}, "ground_state": {"method": "r²SCAN+rVV10", "program": "our DFT code", "energy_above_hull_meV_per_atom": 90, "magnetic_order": "ferromagnetic", "kind_of_order_is_decided_in_this_method": false}, "notes_on_the_results": {"notes": ["The remaining notes are on the crystal's structure and ground state.", "The magnetic order is undecided, since no order with opposed spins was tried. DFT often gives a metal weak moments that the real one lacks, so this one's may not be real."]}, "run_times": {"this_property": ["Our DFT code, r²SCAN+rVV10 single point with Bader charges (4 atoms, 1,728 k-points, spin-polarised): 2.2 min on 16 vCPUs (AMD EPYC)."]}}